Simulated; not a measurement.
{"material": "amorphous Si₃₆As₂₈Se₃₆", "nominal_atomic_percent": {"As": 28.0, "Se": 36.0, "Si": 36.0}, "how_its_cells_were_made": "A learned potential (a NEP) cooled 6 melts of about 100 atoms (starting temperature 1200 K) at 0.7 K/ps, under 0.3 GPa, and another, PET-MAD, annealed them. VASP, in r²SCAN+rVV10 without spin, then relaxed each glass's atoms and volume at 0 K. The melts were cooled under a load, which was chosen to bring six trial glasses near their measured densities. So fast a quench leaves more disorder than a real glass has, and the composition may really crystallise or unmix.", "cell": "Number 5 of 6. One cell's values scatter about the glass's.", "atoms_in_the_cell": {"As": 28, "Se": 36, "Si": 36}, "structure": {"method": "A learned potential's quench, last relaxed in r²SCAN+rVV10 by our DFT code.", "cubic_cell_side_angstrom": 14.178, "positions_angstrom": {"As": [[11.25, 3.4, 3.18], [13.38, 9.28, 4.08], [9.77, 5.34, 3.6], [6.16, 13.94, 0.2], [2.47, 13.65, 1.47], [2.23, 12.91, 11.89], [4.07, 7.57, 2.3], [12.27, 10.3, 6.01], [11.39, 6.75, 4.9], [0.68, 0.81, 4.13], [4.7, 9.69, 10.75], [4.96, 3.37, 0.68], [0.83, 10.99, 3.27], [8.6, 8.28, 11.79], [1.24, 6.94, 4.76], [2.48, 0.65, 13.48], [12.89, 4.99, 2.26], [13.44, 12.01, 1.73], [10.96, 10.06, 3.89], [2.11, 7.76, 11.52], [9.4, 1.26, 11.84], [3.42, 5.09, 14.0], [0.34, 3.41, 1.18], [0.12, 0.15, 1.78], [12.5, 12.74, 5.62], [5.11, 2.38, 11.38], [6.6, 9.92, 0.71], [10.01, 3.91, 9.32]], "Se": [[7.33, 7.03, 8.49], [11.59, 1.46, 0.06], [13.24, 4.01, 6.25], [7.24, 11.55, 4.11], [4.19, 9.64, 3.55], [8.14, 2.56, 1.17], [10.72, 4.92, 13.9], [5.54, 5.99, 11.85], [5.76, 2.69, 7.55], [9.13, 10.03, 7.22], [7.46, 6.16, 0.83], [12.77, 7.03, 11.98], [5.64, 9.98, 7.15], [7.49, 8.07, 4.33], [13.33, 3.54, 10.4], [3.11, 10.6, 14.16], [10.17, 8.42, 0.89], [13.78, 0.46, 8.21], [2.38, 2.6, 6.55], [9.35, 3.98, 6.97], [10.8, 12.45, 9.79], [11.08, 6.11, 8.9], [0.17, 11.37, 9.4], [0.34, 7.93, 0.83], [2.23, 12.26, 6.45], [7.92, 11.67, 11.84], [8.2, 4.4, 10.8], [3.87, 5.55, 8.66], [0.43, 6.59, 8.63], [8.09, 0.69, 9.83], [5.06, 4.08, 4.3], [10.07, 13.72, 2.95], [13.07, 0.08, 11.72], [4.84, 13.49, 8.89], [4.67, 0.37, 4.55], [10.81, 12.12, 13.66]], "Si": [[10.35, 3.11, 1.04], [3.67, 3.24, 2.69], [7.08, 9.82, 10.82], [11.78, 12.21, 3.42], [2.16, 4.77, 1.85], [8.05, 8.19, 14.16], [2.82, 14.03, 9.86], [11.32, 5.12, 6.6], [6.42, 9.67, 3.08], [10.15, 13.91, 0.71], [1.23, 4.45, 13.36], [5.98, 0.3, 10.61], [0.64, 6.71, 13.08], [13.55, 5.59, 4.49], [1.75, 6.94, 2.5], [9.71, 6.23, 1.34], [2.98, 2.19, 10.29], [12.97, 13.14, 9.75], [2.89, 1.06, 3.22], [7.35, 9.35, 8.52], [4.1, 11.46, 12.27], [7.43, 6.56, 10.7], [8.27, 0.74, 13.95], [1.35, 3.78, 11.11], [0.58, 12.72, 4.91], [4.68, 1.46, 13.52], [10.9, 13.53, 11.82], [4.51, 8.8, 0.3], [7.42, 9.93, 5.7], [6.01, 12.84, 12.29], [3.67, 3.29, 8.32], [1.29, 13.09, 8.34], [4.34, 7.9, 12.31], [13.1, 5.79, 10.09], [2.09, 5.86, 10.06], [4.5, 2.37, 5.67]]}}, "density": {"method": "The volume that VASP's r²SCAN+rVV10 gave after the learned potential's quench.", "known_error": "It was about 4% under the measured density in 32 chalcogenide glasses and films.", "g_per_cm3": 3.47}, "thermal_conductivity": {"method": "Calculated by the harmonic theory of Allen and Feldman, in r²SCAN+rVV10 without spin, by our plane-wave PAW DFT code. That relaxed the cell's atoms again at its volume, to 0.003 eV/Å, and found its force constants by perturbation theory, at 300 eV and Γ. They were interpolated to 4×4×4 wavevectors, with the long-ranged forces of the Born charges. A mode's diffusivity sums its couplings to the others by the heat flux, and we gave that sum's delta function a Gaussian's standard deviation of 0.59 meV, which is four spacings of the lower half of the modes. The modes have Bose–Einstein statistics, and the structure is frozen at every temperature. Anharmonicity, the long free paths of sound waves, any electrons' heat and a film's interfaces are left out.", "known_error": "It usually reads low, and it failed its check on changes. For about 35 chalcogenide glasses and films at room temperature, it gave a median of about 0.75 of the measured value, and 0.6 to 1.15 for eight in ten. Most bulk selenides read about 0.7, as did Ge₂Sb₂Te₅, the best-measured film, while one laboratory's films and two Te-rich glasses mostly read high. It followed the changes among bulk Ge–Ga–Se glasses, but among like tellurides it did worse than assuming none. Other temperatures are unchecked, and many such glasses soften or crystallise below 600 K.", "at_300_k_w_per_m_k": 0.175, "along_x_y_and_z_at_300_k_w_per_m_k": [0.168, 0.129, 0.228], "by_temperature_w_per_m_k": {"100 K": 0.144, "150 K": 0.159, "200 K": 0.167, "250 K": 0.172, "300 K": 0.175, "400 K": 0.178, "500 K": 0.18, "600 K": 0.181}}, "dielectric_response": {"method": "Perturbation theory in r²SCAN+rVV10 by our DFT code, on one shifted k-point, with the ions' part from the harmonic modes at Γ. One soft mode can dominate that part in a cell.", "known_error": "These weren't checked against measurements, and defect levels in a quenched cell's gap can inflate them. In 99 chalcogenide cells the electronic constant was a median 6% above that of a method in VASP, and the static one 9%.", "electronic_dielectric_constant": 6.59, "static_dielectric_constant": 8.2, "mean_born_charges_e": {"As": -0.38, "Se": -1.32, "Si": 1.61}}, "run_times": ["r²SCAN+rVV10 relaxation, perturbation theory with a field and Allen–Feldman sums in our DFT code (100 atoms): 773 s on 16 vCPUs (AMD EPYC)."]}